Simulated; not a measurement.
{"formula": "MgTe2", "space_group": "Pa-3", "property": "Seebeck coefficient against doping and temperature", "of": {"carriers": "holes"}, "method": {"name": "Boltzmann equation at a constant relaxation time, on r²SCAN's bands with spin–orbit coupling and without rVV10", "program": "The DFT code and BoltzTraP2 26.3.1"}, "notes": ["BoltzTraP2 interpolated the bands from 130 k-points that symmetry leaves distinct, and misses further points near the edges by about 2 meV.", "Each mass is that of one parabolic band with as many holes and the same conductivity or Seebeck coefficient.", "While one sign of carrier conducts, the coefficient depends on how the relaxation time changes with energy, and not on its length. The second set of values has scattering in proportion to the density of states, which in doped crystals missed measurements by more, nearly always falling short, and sometimes had the wrong sign.", "The highest power factor is sought among the dopings of 10¹⁷ to 10²¹ per cm³ that give the coefficient the carriers' own sign, and leave the Fermi level within 0.5 eV of the gap.", "Doping only moves the Fermi level in the static crystal's bands, which is crude at 10²¹ per cm³. Phonon drag and polarons are left out, and whether the crystal can be so doped or so heated isn't calculated.", "The remaining notes are on the crystal's structure and ground state.", "The gap in r²SCAN+rVV10 is typically 20 to 30% too narrow, by our tests."], "caution": "Some of these results are doubtful; see the notes after them.", "structure": {"cell": {"a": 7.044}, "sites": [["Mg", "4a", 0, 0, 0], ["Te", "8c", 0.3868, 0.3868, 0.3868]], "relaxed_in": "r²SCAN+rVV10", "starting_structure": "a measured one from the Crystallography Open Database"}, "values": {"net_doping_per_cm3": [1e+18, 1e+19, 1e+20, 1e+21], "seebeck_coefficient_microvolt_per_K": {"300 K": [607, 409, 215, 55], "600 K": [679, 480, 283, 98], "900 K": [712, 518, 320, 127]}, "seebeck_coefficient_with_scattering_by_density_of_states_microvolt_per_K": {"300 K": [572, 374, 186, 38], "600 K": [648, 450, 254, 70], "900 K": [668, 487, 290, 98]}, "conductivity_over_relaxation_time_1e18_per_ohm_m_s": {"300 K": [0.042, 0.42, 4.2, 38], "600 K": [0.039, 0.39, 3.9, 35], "900 K": [0.036, 0.36, 3.5, 31]}, "undoped_seebeck_coefficient_microvolt_per_K": {"900 K": 381}, "undoped_seebeck_coefficient_with_scattering_by_density_of_states_microvolt_per_K": {"900 K": -226}, "undoped_conductivity_over_relaxation_time_1e18_per_ohm_m_s": {"900 K": 0.0037}, "undoped_carriers_of_each_sign_per_cm3": {"900 K": 7.1e+16}, "fermi_level_below_the_valence_band_top_eV": {"300 K": [-0.12, -0.06, 0.01, 0.15], "600 K": [-0.29, -0.17, -0.05, 0.13], "900 K": [-0.48, -0.3, -0.12, 0.11]}, "conductivity_mass_in_electron_masses": {"300 K": [0.67, 0.67, 0.68, 0.75], "600 K": [0.72, 0.72, 0.72, 0.81], "900 K": [0.79, 0.79, 0.8, 0.9]}, "seebeck_mass_in_electron_masses": {"300 K": [2.4, 2.4, 2.4, 1.9], "600 K": [2.1, 2.1, 2.1, 1.7], "900 K": [1.9, 1.9, 1.8, 1.6]}, "highest_power_factor_over_relaxation_time_1e10_W_per_m_K2_s": {"300 K": 21, "600 K": 43, "900 K": 57}, "doping_at_that_power_factor_per_cm3": {"300 K": 2e+20, "600 K": 4e+20, "900 K": 5e+20}, "seebeck_coefficient_at_that_power_factor_microvolt_per_K": {"300 K": 158, "600 K": 168, "900 K": 177}, "gap_of_these_bands_eV": 1.29}, "ground_state": {"method": "r²SCAN+rVV10", "program": "dft", "energy_above_hull_meV_per_atom": 0, "magnetic_order": "none"}, "notes_on_the_results": {"notes": ["The bands have a gap of 1.29 eV, against a gap of 1.36 eV without spin–orbit coupling.", "Within 0.3 eV of their top, the valence bands have maxima at Γ (one valley, shared by 2 bands).", "At 900 K and light doping, the undoped crystal's own electrons and holes shrink the second set's values, which then hang on the gap.", "The undoped values hang on the gap, and the coefficient above all on the assumption that electrons and holes have the same relaxation time. At 900 K the two sets disagree even in its sign, so the bands alone don't settle it. At 900 K they hold only for a perfect crystal, since a real one's defects can outnumber so few carriers. At 300 and 600 K the gap is too wide for the sums to give them."], "on_the_method": {"known_error": "In our only tests with gaps over 1 eV in r²SCAN, on three oxides and TiCoSb, whose gaps reach 2.2 eV, it fell short of all 14 measured coefficients, typically by a third."}}, "run_times": {"this_property": ["r²SCAN single point, 2 runs (12 atoms): 5 s (32 k-points) and 13 s (108 k-points) on 4 vCPUs.", "r²SCAN single point with band energies, 2 runs (12 atoms, 32 k-points): 7 s (bands at 9 k-points) and 11 s (bands at 33 k-points) on 4 vCPUs.", "r²SCAN+SOC single point with band energies, 3 runs (12 atoms, 32 k-points): from 10 s (bands at 12 k-points) to 34 s (bands at 82 k-points) on 16 vCPUs (AMD EPYC), summing to 73 s.", "BoltzTraP2, band interpolation and Boltzmann transport (12 atoms, 10 bands, 130 irreducible k-points): 4 s on 4 vCPUs (AMD EPYC).", "BoltzTraP2, band interpolation and search for valleys (12 atoms, 10 bands, 130 irreducible k-points): 3 s on 4 vCPUs (AMD EPYC).", "Together these used 22 vCPU-minutes."]}}